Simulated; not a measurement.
{"formula": "CuRhF6", "space_group": "R-3", "property": "refractive index and optical absorption", "method": {"name": "r²SCAN by independent particles, moved to HSE06's gap, without excitons, local fields, phonons or spin–orbit coupling", "program": "dft", "known_error": "We have no test on magnets, and in our tests on 54 other crystals with direct gaps over 1.2 eV, it missed the refractive index measured below the gap by 3% on average."}, "notes": ["The onsets share the error of HSE06's gap. In our tests on 44 magnetic insulators of 3d metals, HSE06 missed the measured gap, mostly an edge of absorption, by 0.7 eV on average, and was usually too wide.", "Coordinates of k are in the reciprocal axes of the conventional cell.", "The remaining notes are on the crystal's structure and ground state.", "r²SCAN can choose the wrong magnetic order, or give one to a crystal that really has none."], "caution": "Some of these results are doubtful; see the notes after them.", "values": {"refractive_index_at_long_wavelengths": 3.6, "electronic_permittivity": 13.0, "refractive_index_at_589_nm": 0.19, "refractive_index_at_589_nm_by_polarisation": {"across c": 0.22, "along c": 0.13}, "birefringence_at_long_wavelengths": 0.484, "birefringence_at_589_nm": 0.092, "abbe_number": null, "onset_of_direct_absorption_at_1_per_μm_eV": 1.09, "onset_above_band_gap_eV": 0.0, "onset_of_direct_absorption_at_10_per_μm_eV": 1.12, "direct_absorption_at_589_nm_per_μm": 47, "efficiency_of_an_ideal_solar_cell_0.5_μm_thick_by_direct_absorption_percent": 29.8}, "structure": {"cell": {"a": 4.855, "c": 13.453}, "sites": [["Cu", "3a", 0, 0, 0], ["Rh", "3b", 0, 0, 0.5], ["F", "18f", -0.001, 0.3478, 0.25]], "relaxed_in": "r²SCAN", "starting_structure": "a calculated one from the Open Quantum Materials Database"}, "ground_state": {"method": "r²SCAN", "program": "dft", "energy_above_hull_meV_per_atom": 0, "magnetic_order": "ferromagnetic"}, "notes_on_the_results": {"notes": ["Every transition is moved up by 0.79 eV, which makes the least direct gap 1.09 eV, as in HSE06. That is also its band gap.", "The transition across r²SCAN's least direct gap, at the zone-boundary point k = (0.5, 0, 0.5), is weak: its Kane energy 2|p|²/m is 0.23 eV, as a mean over polarisations (0.18 across c and 0.35 along c). No transition at that point up to 3.0 eV higher has a mean Kane energy of 1 eV. But absorption is strong just above that gap, so the transition across the least direct gap doesn't describe the edge.", "Up to 8 eV, the mean ε₂, smoothed, has peaks of 43 at 1.3 eV, 3.0 at 4.2 eV, 2.8 at 5.3 eV and 4.4 at 6.7 eV.", "Light of 589 nm lies above the direct gap, so the index there is the real part of a complex one, which we haven't tested and which can change fast with the wavelength. The mean index doesn't rise from 656 nm to 486, where it is 0.58 and 0.00, so it has no Abbe number.", "Sunlight (AM1.5G) offers 44.4 mA/cm² above the band gap of 1.09 eV, of which a film 500 nm thick on a mirror, with no reflection at its front, absorbs 40.7. With only the radiative loss of a perfect absorber with that gap, a film's efficiency would be 29.8%. That is as uncertain as the absorption near the edge.", "The shift exceeds the gap that it corrects, so the strength of the absorption near the edge is uncertain. Where that absorption is strong, the index is uncertain too, even at long wavelengths. In a magnet one shift for all transitions is crude, and those within an ion's own shell, which colour many such crystals, are missing.", "The remaining notes are on the crystal's structure and ground state.", "Without a U, the gap in r²SCAN of a compound with moments on an open d shell can be several times too narrow.", "The ground state leaves out spin–orbit coupling, which is strong on Rh, and can change or remove the moments, and with them the order and any gap."]}, "run_times": {"this_property": ["HSE06 single point with band energies (8 atoms, 98 k-points, bands at 7 k-points, spin-polarised): 25 s on 16 vCPUs (AMD EPYC).", "r²SCAN single point with independent-particle optics, 2 runs (8 atoms, 432 k-points, spin-polarised): 45 s (1 k-point for the optics, 15 empty bands) and 4.4 min (27 empty bands) on 4 vCPUs (AMD EPYC).", "Together these used 27 vCPU-minutes."]}}